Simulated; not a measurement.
{"film": "amorphous In–Zn oxide (In:Zn = 1:3)", "defect": "two H in an oxygen vacancy", "method": "Plane-wave PAW DFT in VASP 6.6.1, with the potentials In_d, Ga_d_GW, Zn, O and H, at 450 eV, in a periodic amorphous cell of about 72 metal atoms, made self-consistent at the one k-point (¼, ¼, ¼). Each run begins with a rough one in PBEsol, which in a charged cell gives a BRMIX warning, as it starts from neutral atoms. Every run is a single point at a structure that r²SCAN relaxed in our DFT code, in a cell that a learned potential had quenched. A defect's structure is a minimum from a search about one site. It needn't be the lowest there, nor its charge the stable one. The cell has one defect for about 100 O, and a uniform background cancels any charge. Its O are matched to the perfect film's by the least movement, which also names any vacant site, and a distance from the defect is from the nearest of that site and its H. r²SCAN and LAK are meta-GGAs, and HSE06 is a screened hybrid. A shift is a core electron's binding energy, as XPS sees it, less its element's mean in the perfect cell. An initial-state shift has no hole, and is that of the depth of r²SCAN's 1s level, for the metals too. A shift with the hole comes from the cost in total energy of taking an electron from one atom's O 1s, In 3d, Ga 2p or Zn 2p shell and out of the cell, while the valence electrons relax, without spin, and the atoms and the other core electrons are held. That cost less the 1s level's depth is set against its mean over eight O, or two atoms of that metal, drawn at random from the perfect cell, and the difference is added to the initial-state shift. A defect's cell is aligned with the perfect one on the levels of the half of the atoms that lie furthest from the defect. The atoms described are any hydroxyl's O, the nearest metal to any H on metal and, where electrons are trapped, the nearby metal or pair of metals whose spheres gain most s electrons in r²SCAN. Beside an H, those must also match the metals that hold the electrons in our DFT code. If that leaves no O or no metal, the most changed one is added, which is that within 4 Å whose 1s level the defect moves most, up or down. In, Ga and Zn count as bonded to O within 2.65, 2.35 and 2.5 Å, and to H within 2.45, 2.2 and 2.25, and H to O within 1.3.", "film's_making": "The film is modelled by 7 cubic, periodic and stoichiometric cells of 153 atoms, with no surface and no hydrogen of their own. A learned potential cooled each from a melt, at 30 K/ps from 1,900 to 700 K, at no pressure. Most compositions were cooled more slowly, but those like this one then tend to crystallise. 3 more of this film's cells were dropped for beginning to crystallise. r²SCAN relaxed the cells to zero pressure, though a cube keeps a shear stress of about 1 GPa, and aged them: it put a vacancy (neutral, and +2) or a proton at each O, or a hydride beside each metal atom, relaxed, undid that and relaxed again, and kept any form that was over 0.04 eV lower with no O–O or metal–metal bond. A wider search can still find lower ones. A sputtered or ALD film isn't made so, and its structure may differ.", "known_errors": "An initial-state shift can have the wrong sign beside a defect: in our first 450 or so defects, r²SCAN's hole added 0.4 to 1.0 eV at a hydroxyl, and took 0.3 to 1.0 eV from a metal with trapped electrons, 0.2 ± 0.1 from a hydride's metal and 0.1 ± 0.2 from an O beside a vacancy. Beside a charged defect that was alone, with no free carriers, the shifts would be roughly 0.2 eV higher for each positive charge and lower for each negative one, which can be 100% of them, and that isn't added. The few drawn atoms leave the zero of the shifts with a hole unsure by about 0.04 eV, or 8% of a shift of 0.5 eV. In five defects' cells, a cutoff of 600 eV or four k-points moved r²SCAN's shifts by at most 0.01 eV, or 2% of their mean size. Between gases, such shifts were within about 5% of those of PySCF with all electrons, though each metal had only two or three gases. No larger cell was tried, and no second code has repeated a film.", "lab_check": "Against hydroxyls' measured O 1s shifts in eight crystalline hydroxides and oxyhydroxides, r²SCAN's were 14% (0.16 eV) off on average, mostly too small, which passes our bar of 25%. LAK's and HSE06's were 12% off. In amorphous InGaZnO₄, ZnGa₂O₄ and ZnAl₂O₄, seven separations of O 1s from a metal's line, less the same in that metal's own oxide, were 92% (0.23 eV) off in r²SCAN, which misses that bar, though the sources themselves scatter by 0.1 to 0.3 eV. The shifts of metal–metal bonds in GaSe and InSe had the right sign and were 33% too small, but are too few for a test. No shift at a vacancy or a hydride was checked.", "series": "XPS shifts: pairs of H in oxygen vacancies in amorphous In–Zn oxide (In:Zn = 1:3)", "cell": {"name": "cell 4, site 100", "atoms_with_no_defect": "In18 Zn54 O81", "side_Å": 12.36, "film's_density_g/cm³": 6.03}, "charge": "0", "hydrogen_is": "two H on metals", "metals_about_the_vacant_site_in_the_perfect_film": "InZn3", "atoms_within_4_Å_of_the_defect_or_described_below,_by_their_numbers_in_this_cell,_xyz_in_Å": "the vacant site: -0.33 -0.90 0.27; H 152: 0.00 0.00 0.00; H 153: -0.76 -1.76 1.05; Zn 18: 1.20 0.67 0.87; Zn 49: -2.30 -1.22 0.83; Zn 63: 0.02 -2.93 0.20; In 10: 0.24 -0.39 -1.91; O 96: 1.23 -2.20 -1.24; O 120: 1.98 1.00 -1.37; O 132: -0.49 -2.77 3.48; O 108: -1.59 0.94 -1.97; O 76: -3.18 -2.87 1.69; O 144: 0.45 0.51 2.84; O 131: -1.22 -4.16 -0.56; O 123: 0.92 2.63 1.12; O 84: -2.77 0.70 1.03; Zn 36: -1.50 0.96 2.54; Zn 52: 0.19 -1.09 3.93; O 89: 1.44 -4.00 1.08; O 91: -3.32 -1.56 -0.82; Zn 26: 1.26 -3.42 2.98; O 113: -2.66 -0.43 3.38; In 0: -2.53 -2.81 3.74; O 134: 3.15 0.42 1.32; In 17: -3.27 -3.67 -0.35; Zn 64: -2.57 -0.78 -2.51; Zn 68: 3.38 -0.43 -1.11; O 110: -0.98 -1.89 -3.10; In 13: -3.04 1.92 -0.70; In 14: 1.76 3.17 -0.68; Zn 60: -0.58 2.34 -3.04; O 149: 0.41 0.76 -3.80; Zn 39: 2.65 -3.44 -0.31; Zn 35: -0.73 3.72 1.24; O 138: 2.30 -1.84 3.61", "atoms": [{"line": "O 1s of atom 96", "is": "the most changed O within 4 Å", "neighbours_(and_how_many_O_each_metal_has)": "Zn at 2.02 Å (3 O), Zn at 2.10 Å (4 O), Zn at 2.11 Å (5 O), In at 2.17 Å (5 O)", "from_the_defect_Å": 2.53, "in_the_perfect_film": "Zn at 1.99 Å (5 O), Zn at 2.04 Å (4 O), Zn at 2.08 Å (4 O), In at 2.19 Å (6 O)", "moved_from_there_Å": 0.21, "initial-state_shift_in_r²SCAN_eV": -0.21, "of_which_the_change_from_the_perfect_film_eV": 0.32, "shift_with_the_hole_eV": {"r²SCAN": -0.41, "LAK": -0.43, "HSE06": -0.42}}, {"line": "Zn 2p of atom 18", "is": "the nearest metal to an H on metal", "neighbours": "O at 2.00, 2.02, 2.12 and 2.39 Å; H at 1.62 Å; nearest metal Zn at 2.81 Å", "from_the_defect_Å": 1.62, "in_the_perfect_film": "O at 2.06, 2.07, 2.08, 2.14 and 2.14 Å; nearest metal Zn at 2.84 Å", "moved_from_there_Å": 0.23, "initial-state_shift_in_r²SCAN_eV": 0.66, "of_which_the_change_from_the_perfect_film_eV": 0.44, "shift_with_the_hole_eV": {"r²SCAN": 0.33, "LAK": 0.34, "HSE06": 0.33}}, {"line": "Zn 2p of atom 49", "is": "the nearest metal to an H on metal", "neighbours": "O at 1.98, 1.98 and 2.06 Å; H at 1.64 Å; nearest metal Zn at 2.88 Å", "from_the_defect_Å": 1.64, "in_the_perfect_film": "O at 1.97, 1.98, 1.99 and 2.07 Å; nearest metal Zn at 2.85 Å", "moved_from_there_Å": 0.19, "initial-state_shift_in_r²SCAN_eV": 0.66, "of_which_the_change_from_the_perfect_film_eV": 0.54, "shift_with_the_hole_eV": {"r²SCAN": 0.35, "LAK": 0.35, "HSE06": 0.34}}], "other_atoms_within_4_Å": {"columns": "the atom (and its neighbours), its distance from the defect in Å, its initial-state shift in r²SCAN, and the change in that from the perfect film, in eV", "rows": ["Zn 63 (3 O and 1 H, was 4 O) 1.65 0.27 0.42", "In 10 (5 O and 1 H, was 6 O) 1.96 0.66 0.33", "O 120 (In3Zn2) 2.60 -0.05 -0.20", "O 132 (InZn2) 2.65 -0.76 -0.27", "O 108 (In2Zn2) 2.70 0.10 0.02", "O 76 (In3Zn) 2.74 -0.03 -0.05", "O 144 (InZn4) 2.92 0.43 0.10", "O 131 (In2Zn2) 2.93 -0.10 -0.08", "O 123 (In2Zn2) 3.01 0.17 0.04", "O 84 (InZn3) 3.02 0.39 0.18", "Zn 36 (4 O) 3.10 0.47 0.06", "Zn 52 (4 O) 3.11 0.02 -0.07", "O 89 (InZn3) 3.15 0.07 0.03", "O 91 (In2Zn2) 3.17 -0.03 0.11", "Zn 26 (4 O) 3.25 -0.23 -0.08", "O 113 (InZn3) 3.28 0.22 0.07", "In 0 (6 O) 3.39 -0.22 -0.08", "O 134 (InZn3) 3.44 0.30 0.13", "In 17 (6 O) 3.45 -0.15 0.03", "Zn 64 (4 O) 3.57 -0.17 -0.04", "Zn 68 (4 O) 3.58 -0.14 0.10", "O 110 (In3Zn) 3.58 0.23 -0.07", "In 13 (5 O) 3.66 0.13 0.07", "In 14 (5 O) 3.69 -0.20 -0.06", "Zn 60 (4 O) 3.88 -0.10 0.01", "O 149 (In2Zn2) 3.90 -0.05 -0.04", "Zn 39 (4 O) 3.95 0.01 0.18", "Zn 35 (4 O) 3.99 0.06 0.01", "O 138 (Zn4) 3.99 0.17 -0.06"]}, "initial-state_shifts_in_r²SCAN_of_the_cell's_80_O": {"mean_change_from_the_perfect_film_of_the_16_within_4_Å_eV": 0.01, "greatest_eV": {"here": 0.73, "at_the_same_sites_in_the_perfect_film": 0.7}, "number_over_+0.8_eV": {"here": 0, "at_the_same_sites_in_the_perfect_film": 0}}, "mean_seconds_for_one_hole_on_16_vCPUs,_with_the_last_two_starting_from_r²SCAN's_orbitals": {"the start in PBEsol": 172, "r²SCAN": 325, "LAK": 466, "HSE06": 1870}, "run_times": ["r²SCAN ground state, with core levels and field gradients, in VASP, 2 runs (153 to 154 atoms): 417 to 608 s each on 16 vCPUs (AMD EPYC).", "single points with a core hole in r²SCAN, then LAK, then HSE06, in VASP, 3 runs (154 atoms): 1,598 to 4,308 s each on 16 vCPUs (AMD EPYC, Intel Xeon).", "LAK ground state, with core levels and field gradients, in VASP (154 atoms): 573 s on 16 vCPUs (AMD EPYC).", "HSE06 ground state, with core levels and field gradients, in VASP (154 atoms): 3,015 s on 16 vCPUs (Intel Xeon)."]}